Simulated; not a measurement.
{"material": "amorphous SiO₂/largely crystalline HfO₂ with an oxide layer of 75% Zr and 25% Sc", "family": "dipole layers between amorphous silica and largely crystalline hafnia", "design": {"dopant": "Zr", "codopant": "Sc", "share": 25}, "added_cations_1e14_per_cm2": {"Sc": 1.81, "Zr": 5.44}, "method": "Learned potentials made this structure. NEP89 quenched the two films, and PET-MAD relaxed them, and then, with every mass set to 25 u, melted the middle of the stack at 5000 K, held it at 3200 K for 4.5 ps, cooled it to 1400 K in 9 ps and then to 100 K, and relaxed it. r²SCAN at 500 eV (PAW, Γ point, dipole correction) then relaxed it for up to 12 steps, towards 0.12 eV/Å. Atoms tagged 0 stayed where the potentials put them, and those tagged 2 moved as one body. The undoped stacks' and crystalline oxides' values were calculated beforehand in the DFT code, with the same PAW files. A threshold shift is the vacuum step of a blank, which is the same stack with a layer of HfO₂, less this stack's.", "check_against_measurements": "This method missed its check: for six elements, differences between mean shifts were 0.32 V off, where 0.25 was allowed and predicting no change gives 0.44. That supports a large change's direction, and not its size. The other quantities are unchecked. Measured with Sc alone, in other stacks: −0.05 V for a whole film of its oxide, with fixed charge taken out (Adachi et al., ECS Transactions 11(4), 157, 2007). No measured shift was compared for Zr.", "limits": "There is no silicon channel, gate metal or fixed charge, and the layer was put at the interface by hand. The potentials have no explicit long-range electrostatics. PET-MAD's energies favour large dipoles more than r²SCAN's do, so it probably exaggerates differences between layers. The slab's free faces can set its gap. The melt's height is fixed by an assumed volume for each oxide, which the added thickness mostly repeats.", "note": "This is one small glass. Its step scatters from glass to glass by 0.6 to 1.2 V, depending on the layer, so only the mean of many is a prediction. A state's shares are as the DFT code divides it among the atoms, and another division would give other shares.", "zero_of_the_shifts": "The blank only adds HfO₂ to HfO₂, which should shift nothing, yet its vacuum step lies 0.26 ± 0.05 V from that of the stack with no layer, for an unknown cause. So the zero of these shifts is unsure by about that much, and those from the blank were mostly more negative than the measured ones. This layer's mean shift is negative from the blank and positive from the stack with no layer, so the calculation doesn't show which way it moves a threshold.", "threshold_shift_of_all_cells_V": {"mean": -0.095, "standard_error": 0.066, "cells": 127, "mean_from_the_stack_with_no_layer": 0.167}, "r2SCAN": {"vacuum_step_hafnia_less_silica_eV": -1.63, "slab_gap_eV": 3.829, "highest_filled_state_shares": {"Si": 0.04, "O": 0.95, "Hf": 0.0, "Zr": 0.0, "Sc": 0.01}, "lowest_empty_state_shares": {"Si": 0.0, "O": 0.34, "Hf": 0.17, "Zr": 0.48, "Sc": 0.01}, "threshold_shift_V": -0.211, "largest_force_left_eV_per_angstrom": 0.486, "dopants": {"Sc": {"effective_coordination_number": 4.59, "oxygen_bond_angstrom": 2.029, "share_of_its_oxygens_on_Si": 0.82, "share_of_its_oxygens_on_Hf": 0.64}, "Zr": {"effective_coordination_number": 5.14, "oxygen_bond_angstrom": 2.079, "share_of_its_oxygens_on_Si": 0.36, "share_of_its_oxygens_on_Hf": 0.75}}, "Si_O_Si_bridges": 39, "oxygens_on_one_Si": 18, "O_O_bonds": 0}, "structure_from_the_learned_potentials": {"cell_angstrom": [10.5, 10.5, 29.0], "elements": "Si O O O O Si Si O O O Si O Si O O Si Si O Si Si O O O O O O O Si O O Si O O O O O O O Si O Si Si O O Si O Si O O O O Si O O O O Si O O O Si O O Si O O Si O O Si Si Si O O O O Hf O O Hf Hf O O O O O Hf O O O O O Hf O O O Hf O O O O O O Hf O O Hf Hf Hf O O O O O Hf O O Hf Hf Hf O O Hf O O Hf O O O O Hf Hf O O Hf O Hf O Hf Hf O Hf Hf O O O O Zr O O O O O O Zr O Zr Zr O Sc O Zr Zr O O Sc O", "tags": "11111010010010001101010101001101001111001001101010010010000111100101101111211121121112111212112221221111212212122111111222222121212211222212222211111111111111111111111", "positions_angstrom": [[6.985, 4.52, 14.918], [7.948, 10.036, 14.418], [4.26, 7.91, 12.072], [10.493, 9.717, 14.857], [7.803, 4.228, 13.534], [1.683, 9.349, 5.986], [9.106, 7.029, 9.588], [3.358, 4.165, 8.582], [4.925, 0.256, 5.743], [8.454, 8.322, 10.21], [9.61, 0.079, 6.17], [5.833, 0.377, 8.21], [4.769, 1.619, 11.048], [0.012, 7.313, 8.862], [5.95, 8.423, 5.414], [5.747, 9.278, 8.48], [7.318, 2.839, 9.843], [9.886, 9.911, 12.236], [7.364, 8.308, 6.258], [5.473, 5.43, 10.336], [2.105, 6.207, 7.829], [1.022, 6.446, 12.963], [8.967, 1.576, 5.992], [7.757, 1.686, 13.018], [4.511, 8.769, 7.535], [5.349, 8.922, 9.944], [7.072, 8.589, 7.841], [4.584, 9.181, 5.94], [8.381, 3.24, 11.024], [1.864, 10.207, 12.566], [1.116, 0.447, 8.291], [6.627, 6.47, 10.666], [8.209, 4.13, 6.682], [3.106, 8.949, 5.263], [1.087, 8.17, 11.082], [3.643, 6.174, 13.963], [6.284, 1.709, 10.451], [4.68, 0.116, 11.781], [8.014, 2.541, 6.914], [8.266, 6.064, 8.582], [9.332, 9.463, 13.719], [0.682, 6.831, 7.457], [0.907, 7.991, 6.379], [10.09, 3.097, 13.145], [5.224, 9.076, 11.515], [1.533, 2.036, 8.276], [0.522, 3.528, 14.404], [8.243, 2.182, 8.486], [1.68, 5.61, 10.425], [2.145, 10.183, 7.298], [6.48, 2.259, 6.506], [0.826, 9.738, 11.378], [10.131, 0.107, 7.728], [10.202, 5.732, 6.801], [5.404, 4.385, 14.691], [7.892, 6.78, 6.089], [8.597, 5.654, 7.033], [3.987, 2.076, 7.316], [8.492, 9.428, 5.85], [9.672, 6.28, 11.019], [0.77, 6.609, 11.381], [4.187, 6.104, 9.553], [6.226, 4.095, 9.638], [5.31, 1.259, 6.947], [0.48, 10.253, 5.292], [3.628, 1.932, 9.944], [3.064, 2.584, 8.514], [1.036, 10.497, 9.919], [6.675, 9.2, 12.22], [2.675, 5.5, 9.149], [4.715, 6.502, 12.825], [8.512, 3.041, 12.661], [2.655, 8.349, 15.177], [5.468, 1.745, 15.084], [2.052, 9.215, 21.924], [10.04, 2.411, 18.587], [6.974, 9.082, 18.038], [5.076, 8.248, 18.844], [9.051, 9.215, 21.922], [4.314, 1.357, 16.723], [1.817, 6.384, 19.408], [3.803, 8.889, 23.736], [3.069, 1.231, 14.912], [5.87, 0.334, 17.779], [0.372, 10.493, 20.048], [2.048, 1.243, 21.722], [5.696, 6.595, 19.661], [0.255, 5.402, 20.169], [2.427, 8.23, 18.728], [5.551, 3.964, 21.922], [7.475, 2.371, 19.399], [9.052, 3.967, 21.926], [6.919, 8.123, 14.822], [7.462, 6.022, 15.37], [3.801, 1.196, 23.676], [0.3, 6.448, 23.687], [3.803, 10.328, 22.206], [2.645, 1.742, 18.261], [7.302, 6.447, 23.682], [2.053, 3.967, 21.921], [7.496, 7.681, 19.408], [7.201, 10.411, 20.062], [3.218, 6.221, 16.805], [5.68, 1.228, 19.609], [0.304, 3.637, 23.735], [8.83, 5.229, 17.951], [5.551, 7.743, 23.312], [0.301, 10.33, 22.207], [7.212, 3.941, 18.174], [7.3, 3.637, 23.737], [5.156, 2.812, 18.282], [0.301, 8.891, 23.735], [9.049, 1.243, 21.725], [3.941, 0.149, 20.038], [3.961, 3.136, 14.202], [8.36, 8.167, 16.554], [3.438, 10.093, 17.121], [9.09, 0.966, 19.546], [9.053, 6.379, 19.604], [9.051, 7.743, 23.313], [9.053, 6.494, 21.728], [3.803, 6.447, 23.684], [5.551, 2.492, 23.312], [5.549, 1.242, 21.726], [0.301, 1.197, 23.678], [2.176, 10.317, 18.992], [7.3, 8.888, 23.736], [10.411, 7.555, 18.69], [5.549, 6.49, 21.728], [5.729, 5.386, 18.017], [9.052, 2.492, 23.311], [2.051, 7.744, 23.316], [0.928, 10.466, 17.343], [7.294, 5.181, 20.076], [0.302, 5.082, 22.213], [5.552, 9.214, 21.92], [3.802, 5.081, 22.211], [7.302, 1.196, 23.683], [10.229, 8.935, 17.068], [7.302, 5.079, 22.21], [2.05, 6.494, 21.731], [2.052, 2.492, 23.308], [7.303, 10.33, 22.209], [3.801, 3.638, 23.736], [6.206, 6.863, 13.378], [4.643, 2.421, 12.455], [3.416, 3.275, 16.303], [3.89, 8.152, 16.998], [0.422, 7.286, 16.059], [0.522, 2.43, 15.596], [4.783, 5.188, 11.838], [8.822, 7.897, 13.658], [8.79, 10.128, 18.066], [1.812, 4.58, 18.245], [1.83, 6.338, 14.762], [0.098, 4.935, 15.156], [6.232, 0.524, 13.619], [3.847, 4.527, 17.771], [5.426, 9.472, 14.559], [9.274, 6.119, 16.175], [2.064, 3.909, 13.976], [2.017, 10.12, 14.533], [1.096, 2.717, 17.492], [5.877, 8.068, 16.585], [7.425, 3.618, 16.226], [7.787, 7.461, 11.862], [3.751, 5.615, 19.825]]}, "structure_after_r2SCAN": {"cell_angstrom": [10.5, 10.5, 29.0], "elements": "Si O O O O Si Si O O O Si O Si O O Si Si O Si Si O O O O O O O Si O O Si O O O O O O O Si O Si Si O O Si O Si O O O O Si O O O O Si O O O Si O O Si O O Si O O Si Si Si O O O O Hf O O Hf Hf O O O O O Hf O O O O O Hf O O O Hf O O O O O O Hf O O Hf Hf Hf O O O O O Hf O O Hf Hf Hf O O Hf O O Hf O O O O Hf Hf O O Hf O Hf O Hf Hf O Hf Hf O O O O Zr O O O O O O Zr O Zr Zr O Sc O Zr Zr O O Sc O", "tags": "11111010010010001101010101001101001111001001101010010010000111100101101111211121121112111212112221221111212212122111111222222121212211222212222211111111111111111111111", "positions_angstrom": [[7.15, 4.793, 14.613], [8.006, 10.218, 14.117], [4.196, 7.851, 12.022], [10.508, 9.703, 14.612], [7.965, 4.549, 13.21], [1.683, 9.349, 5.986], [9.11, 7.03, 9.575], [3.358, 4.165, 8.582], [4.925, 0.256, 5.743], [8.395, 8.286, 10.196], [9.61, 0.079, 6.17], [5.833, 0.377, 8.21], [4.857, 1.548, 10.922], [0.012, 7.313, 8.862], [5.95, 8.423, 5.414], [5.747, 9.278, 8.48], [7.32, 2.8, 9.773], [9.898, 10.077, 12.023], [7.364, 8.308, 6.258], [5.447, 5.319, 10.282], [2.105, 6.207, 7.829], [0.962, 6.365, 12.978], [8.967, 1.576, 5.992], [7.83, 1.926, 12.915], [4.511, 8.769, 7.535], [5.408, 8.844, 9.94], [7.072, 8.589, 7.841], [4.584, 9.181, 5.94], [8.41, 3.351, 10.839], [1.841, 10.369, 12.6], [1.116, 0.447, 8.291], [6.606, 6.325, 10.636], [8.209, 4.13, 6.682], [3.106, 8.949, 5.263], [1.107, 8.205, 11.179], [3.636, 5.993, 13.853], [6.391, 1.586, 10.369], [4.634, 0.08, 11.651], [8.014, 2.541, 6.914], [8.266, 6.064, 8.582], [9.356, 9.57, 13.468], [0.682, 6.831, 7.457], [0.907, 7.991, 6.379], [10.163, 3.236, 12.868], [5.173, 9.037, 11.495], [1.533, 2.036, 8.276], [0.854, 3.323, 13.945], [8.243, 2.182, 8.486], [1.692, 5.653, 10.43], [2.145, 10.183, 7.298], [6.48, 2.259, 6.506], [0.903, 9.813, 11.377], [10.131, 0.107, 7.728], [10.202, 5.732, 6.801], [5.59, 4.607, 14.564], [7.892, 6.78, 6.089], [8.597, 5.654, 7.033], [3.987, 2.076, 7.316], [8.492, 9.428, 5.85], [9.683, 6.286, 10.995], [0.769, 6.631, 11.398], [4.188, 6.08, 9.56], [6.138, 3.974, 9.575], [5.31, 1.259, 6.947], [0.48, 10.253, 5.292], [3.674, 1.935, 9.914], [3.064, 2.584, 8.514], [1.137, 10.48, 9.885], [6.593, 9.126, 12.264], [2.675, 5.5, 9.149], [4.711, 6.453, 12.743], [8.589, 3.228, 12.454], [2.64, 8.524, 14.965], [5.763, 2.088, 14.859], [2.237, 9.448, 21.462], [10.175, 2.594, 17.942], [7.108, 9.316, 17.697], [5.219, 8.516, 18.553], [9.235, 9.448, 21.461], [4.488, 1.581, 16.293], [2.018, 6.62, 18.905], [3.987, 9.122, 23.275], [3.439, 1.42, 14.471], [5.992, 0.53, 17.378], [0.535, 10.774, 19.584], [2.232, 1.475, 21.261], [5.857, 6.811, 19.207], [0.465, 5.644, 19.715], [2.633, 8.526, 18.389], [5.736, 4.196, 21.461], [7.636, 2.605, 18.955], [9.237, 4.2, 21.464], [6.968, 8.337, 14.586], [7.677, 6.261, 15.113], [3.985, 1.429, 23.215], [0.485, 6.681, 23.225], [3.987, 10.561, 21.744], [2.664, 1.975, 17.697], [7.486, 6.68, 23.22], [2.237, 4.2, 21.459], [7.663, 7.882, 19.015], [7.37, 10.655, 19.622], [3.208, 6.525, 16.669], [5.832, 1.458, 19.172], [0.488, 3.87, 23.274], [9.072, 5.395, 17.612], [5.736, 7.975, 22.851], [0.485, 10.563, 21.745], [7.408, 4.196, 17.799], [7.484, 3.87, 23.276], [5.251, 3.013, 17.876], [0.485, 9.123, 23.274], [9.234, 1.476, 21.264], [4.069, 0.445, 19.56], [4.139, 3.419, 13.795], [8.321, 8.555, 16.199], [3.525, 10.358, 16.645], [9.27, 1.23, 19.073], [9.267, 6.634, 19.184], [9.235, 7.976, 22.851], [9.237, 6.727, 21.267], [3.987, 6.68, 23.223], [5.735, 2.724, 22.85], [5.733, 1.475, 21.264], [0.485, 1.43, 23.217], [2.295, 10.585, 18.534], [7.484, 9.121, 23.275], [10.624, 7.82, 18.343], [5.734, 6.723, 21.267], [5.88, 5.548, 17.588], [9.236, 2.724, 22.85], [2.235, 7.977, 22.854], [1.108, 10.446, 16.8], [7.472, 5.391, 19.624], [0.486, 5.315, 21.752], [5.737, 9.446, 21.459], [3.987, 5.313, 21.749], [7.486, 1.429, 23.221], [10.233, 9.027, 16.648], [7.486, 5.312, 21.749], [2.234, 6.727, 21.27], [2.236, 2.725, 22.847], [7.487, 10.563, 21.747], [3.986, 3.871, 23.274], [6.157, 6.88, 13.311], [4.966, 2.378, 12.303], [3.476, 3.552, 15.837], [4.037, 8.436, 16.69], [0.295, 7.174, 15.816], [0.927, 2.023, 14.973], [4.764, 5.07, 11.819], [8.841, 8.017, 13.417], [8.979, 10.325, 17.717], [1.983, 4.718, 17.863], [1.941, 6.669, 14.696], [0.628, 4.506, 15.159], [6.292, 0.747, 13.458], [3.996, 4.684, 17.379], [5.496, 9.791, 14.609], [9.48, 5.728, 15.696], [2.236, 3.611, 13.213], [1.997, 10.552, 14.62], [1.21, 3.04, 16.865], [5.962, 8.058, 16.353], [7.88, 3.929, 15.831], [7.748, 7.361, 11.802], [3.939, 5.806, 19.41]]}, "run_times": ["melt and quench of 2 cells with the learned potential PET-MAD, 64 runs (167 atoms): 2,352 to 5,204 s each on 4 vCPUs (AMD EPYC, Intel Xeon).", "r²SCAN relaxation, 128 runs (167 atoms): 99 to 1,208 s each on 16 vCPUs (AMD EPYC, Intel Xeon).", "HSE06 single point, 4 runs (167 atoms): 460 to 646 s each on 16 vCPUs (AMD EPYC)."]}